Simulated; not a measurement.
{"formula": "CsSnF3", "space_group": "Pnma", "property": "spin–orbit splittings at the band edges", "method": {"name": "r²SCAN with spin–orbit coupling", "program": "dft", "known_error": "In our tests on 11 semiconductors with no atom heavier than tellurium, r²SCAN's split-off energies were typically 5% under the measured ones (in Carrier and Wei, arXiv:cond-mat/0403409), while its gaps are usually too narrow, and its spin splittings have had only one test against measurement (Sakano et al., arXiv:1205.3005)."}, "notes": ["The bands, and so the gap, were made self-consistent with spin–orbit coupling, with no atom moved.", "The crystal has an inversion, which with time reversal keeps every level twofold, so no band's spins are split.", "Coordinates of k are in the reciprocal axes of the conventional cell.", "The remaining notes are on the crystal's structure and ground state.", "The gap of a halide in r²SCAN is typically 25 to 35% too narrow, by our tests."], "values": {"r²SCAN_gap_without_the_coupling_eV": 4.12, "r²SCAN_gap_with_the_coupling_eV": 4.1, "valence_top_at": "near k = (0, 0.42, 0)", "conduction_bottom_at": "near k = (0, 0.46, 0)", "valence_spin_splitting_meV": 0, "valence_spin_splitting_coefficient_α_eV_Å": 0, "conduction_spin_splitting_meV": 0, "conduction_spin_splitting_coefficient_α_eV_Å": 0}, "structure": {"cell": {"a": 6.824, "b": 4.467, "c": 14.676}, "sites": [["Cs", "4c", 0.0408, 0.25, 0.1453], ["Sn", "4c", 0.451, 0.25, 0.8873], ["F", "4c", 0.0965, 0.25, 0.3663], ["F", "4c", 0.1879, 0.25, 0.9522], ["F", "4c", 0.2936, 0.25, 0.7688]], "relaxed_in": "r²SCAN", "starting_structure": "a measured one from the Crystallography Open Database"}, "ground_state": {"method": "r²SCAN", "program": "dft", "energy_above_hull_meV_per_atom": 10, "magnetic_order": "none"}, "notes_on_the_results": {"notes": ["Without the coupling, neither edge is a threefold level that lies clear of the other bands, so no split-off energy is given.", "The remaining notes are on the crystal's structure and ground state.", "The crystal's relaxation began in space group P2_1/c with 20 atoms in the primitive cell, and ended within 0.03 Å of the higher symmetry of space group Pnma."]}, "run_times": {"this_property": ["r²SCAN+SOC single point with band energies (20 atoms, 24 k-points, with a search for the band edges over many further k-points): 20 s on 16 vCPUs (AMD EPYC)."]}}